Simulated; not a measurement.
{"formula": "Gd3SbO3", "space_group": "C2/m", "property": "refractive index and optical absorption", "method": {"name": "r²SCAN by independent particles, moved to HSE06's gap, without excitons, local fields, phonons or spin–orbit coupling", "program": "dft", "known_error": "We have no test on magnets, and in our tests on 54 other crystals with direct gaps over 1.2 eV, it missed the refractive index measured below the gap by 3% on average."}, "notes": ["In a magnet one shift for all transitions is crude, and those within an ion's own shell, which colour many such crystals, are missing. If p, d or f levels of Sb form a band edge, spin–orbit coupling mixes them, which can brighten a weak or forbidden transition, though not one that parity forbids, and can shrink the spread between polarisations. r²SCAN misplaces the f levels of Gd, so the transitions from or to them are unreliable.", "The onsets share the error of HSE06's gap. In our tests on 150 semiconductors to which it gave 1 to 4 eV, HSE06 missed the measured gap by 0.3 eV on average, and was up to about 1 eV too narrow in ionic ones.", "The remaining notes are on the crystal's structure and ground state.", "r²SCAN can choose the wrong magnetic order, or give one to a crystal that really has none."], "caution": "Some of these results are doubtful; see the notes after them.", "structure": {"cell": {"a": 13.265, "b": 3.913, "c": 11.856, "beta": 118.58}, "sites": [["Gd", "4i", 0.1195, 0, 0.4423], ["Gd", "4i", 0.1286, 0, 0.8995], ["Gd", "4i", 0.3442, 0, 0.7932], ["Sb", "4i", 0.3796, 0, 0.3188], ["O", "4i", 0.0632, 0, 0.1969], ["O", "4i", 0.3105, 0, 0.5903], ["O", "4i", 0.338, 0, 0.9869]], "relaxed_in": "r²SCAN", "starting_structure": "a measured one from the Crystallography Open Database"}, "values": {"refractive_index_at_long_wavelengths": 2.93, "electronic_permittivity": 8.61, "refractive_index_at_589_nm": 3.07, "refractive_index_at_589_nm_by_polarisation": {"at 16° from b": 2.92, "at 22° from a": 2.91, "at 43° from c": 3.38}, "birefringence_at_long_wavelengths": 0.614, "birefringence_at_589_nm": 0.479, "abbe_number": null, "onset_of_direct_absorption_at_1_per_μm_eV": 1.24, "onset_above_band_gap_eV": 0.11, "onset_of_direct_absorption_at_10_per_μm_eV": 1.44, "direct_absorption_at_589_nm_per_μm": 7.4, "efficiency_of_an_ideal_solar_cell_0.5_μm_thick_by_direct_absorption_percent": 29.9}, "ground_state": {"method": "r²SCAN", "program": "dft", "energy_above_hull_meV_per_atom": 13, "magnetic_order": "antiferromagnetic"}, "notes_on_the_results": {"notes": ["Every transition is moved up by 0.26 eV, which makes the least direct gap 1.14 eV, as in HSE06. That is also its band gap, to within 0.02 eV.", "The transition across r²SCAN's least direct gap is forbidden or nearly so: its Kane energy 2|p|²/m is under 0.01 eV. The first transition at that point whose mean Kane energy is 1 eV or more lies 0.18 eV higher.", "Some polarisation reaches 1 per μm at 1.21 eV, and at 1.68 eV all of them do, a spread of 0.47 eV. The first polarisation lies along b and the last at 13° from a, 90° apart.", "Up to 8 eV, the mean ε₂, smoothed, has 5 peaks, of which the lowest in energy and the most prominent are 4.4 at 1.5 eV, 7.2 at 2.7 eV, 7.6 at 3.8 eV and 6.9 at 5.6 eV.", "Light of 589 nm lies above the direct gap, so the index there is the real part of a complex one, which we haven't tested and which can change fast with the wavelength. The mean index rises by 0.5753 from 656 to 486 nm, for an Abbe number of 3.6, which doesn't count, since the crystal absorbs at or near those wavelengths.", "Sunlight (AM1.5G) offers 43.3 mA/cm² above the band gap of 1.13 eV, of which a film 500 nm thick on a mirror, with no reflection at its front, absorbs 38.8. With only the radiative loss of a perfect absorber with that gap, a film's efficiency would be 29.9%.", "The remaining notes are on the crystal's structure and ground state.", "At its size, the gap in r²SCAN is typically 20 to 40% too narrow, by our tests, and can be under half the real one."]}, "run_times": {"this_property": ["HSE06 single point with band energies (28 atoms, 18 k-points, bands at 7 k-points, spin-polarised): 2.2 min on 32 vCPUs (AMD EPYC).", "PBEsol+U single point (28 atoms, 6 k-points, spin-polarised): 16 s on 4 vCPUs (AMD EPYC).", "HSE06 single point (28 atoms, 18 k-points, spin-polarised): 5.8 min on 32 vCPUs (AMD EPYC).", "r²SCAN single point with independent-particle optics, 2 runs (28 atoms, 80 k-points, spin-polarised): 1.9 min (1 k-point for the optics, 183 empty bands) and 90 min (249 empty bands) on 16 vCPUs (AMD EPYC).", "Together these used 29 vCPU-hours."]}}